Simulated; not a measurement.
{"material": "amorphous Zn₈₀Zr₂₀ oxide", "family": "amorphous oxide semiconductors", "design": {"base": "Zn", "second": "Zr", "second_percent": 20, "third": null, "third_percent": 0, "fourth": null, "fourth_percent": 0}, "nominal_atomic_percent": {"O": 54.55, "Zn": 36.36, "Zr": 9.09}, "method": "One cell of this glass, which learned potentials quenched from the melt and DFT then relaxed. One cell's values scatter about the glass's. Springs kept the hot anions from pairing. So fast a quench leaves more disorder than a real glass has, and the composition may really crystallise or unmix. VASP then calculated the cells in r²SCAN+rVV10 at one k-point, without spin. A cell counts as relaxed if no force is over 0.15 eV/Å. A learned potential proposes how the ions follow a strain or a field, and directions in which it slides are pinned. That can leave one cell's modulus a fifth too high. The moduli are Voigt's averages, an upper bound. Neighbours are counted within 1.32 times the cation's usual distance to its three nearest anions, and their means are over the cations. The mean bond length averages each kind of bond's median. The formation energy is from the elements' crystals and molecules, whose runs had their own cutoff and k-meshes, with no correction. The electrons' responses are plain r²SCAN's. ε∞ is from our DFT code, by perturbation theory on a 3×3×3 mesh, with the cells as VASP had relaxed them. The ions' part of κ is VASP's, with Born charges from a finite field at one k-point. The spectrum is VASP's, of independent electrons on a 3×3×3 mesh, with the empty bands raised by HSE06's shift. Tauc's line is fitted where α is 30,000 to 200,000 per cm, and no gap is given where it ends well below the cells' lowest transitions. The index is at 633 nm, from our DFT code's ε∞, with that spectrum's dispersion.", "check_against_measurements": {"summary": "Against measurements on dense films and bulk glasses of oxides and oxynitrides, this method's mean error, and its root-mean-square error in a change, were: density 1% low and 5% (45 cases); Young's modulus 18% low and 21% (29 cases); index 1% high and 3% (34 cases); dielectric constant κ 3% low and 37% (76 cases); Tauc gap 13% low and 23% (31 cases, and 1 with no value). Over amorphous materials of all sorts, they were 1% high and 2% for 50 bond lengths, and 1% high and 13% for 53 coordination numbers. No formation energy or thermal conductivity was compared. Those cases had ε∞ from VASP's finite field at one k-point, so the index and κ with our DFT code's ε∞ haven't been compared with measurements.", "properties": {"density": {"bar": "met", "least_change_taken_as_resolved": "12%"}, "Young's modulus": {"bar": "missed, with an error in a change of 21% (23% among films), against a bar of 11% and 64% for predicting no change", "least_change_taken_as_resolved": "26%"}, "refractive index": {"bar": "missed, with an error in a change of 4.1% among films, against a bar of 3.5% and 19% for predicting no change", "least_change_taken_as_resolved": "7%"}, "dielectric constant κ": {"bar": "missed, with an error in a change of 37% (45% among films), against a bar of 15% and 90% for predicting no change", "least_change_taken_as_resolved": "57%"}, "mean bond length": {"bar": "missed, with an error in a change of 2.7% among films, against a bar of 2% and 22% for predicting no change", "least_change_taken_as_resolved": "4%"}, "mean coordination number": {"bar": "missed, with an error in a change of 13% (15% among films), against a bar of 10% and 69% for predicting no change", "least_change_taken_as_resolved": "17%"}}}, "atoms_in_the_cell": {"O": 54, "Zn": 36, "Zr": 9}, "density_g_per_cm3": 5.512, "youngs_modulus_gpa": 93.973, "mean_coordination": 4.489, "mean_bond_length_angstrom": 2.02, "formation_energy_ev_per_atom": -2.087, "static_dielectric_constant": 14.329, "refractive_index": 2.09, "bulk_modulus_gpa": 107.04, "shear_modulus_gpa": 34.71, "electronic_dielectric_constant": 4.202, "hse06_gap_between_levels_at_gamma_ev": 3.256, "failures": [], "structure_from_the_learned_potential": {"cubic_cell_side_angstrom": 10.723, "positions_angstrom": {"O": [[6.458, 5.511, 8.445], [5.072, 2.435, 8.711], [3.575, 9.528, 10.01], [5.121, 1.073, 0.343], [9.279, 9.193, 8.499], [4.367, 10.567, 7.015], [1.181, 3.261, 4.205], [0.832, 4.078, 9.549], [7.169, 0.03, 6.043], [4.192, 8.682, 4.856], [10.397, 1.294, 9.879], [6.429, 10.458, 9.112], [5.89, 0.427, 3.455], [6.873, 8.171, 3.626], [6.141, 5.05, 4.042], [7.032, 6.322, 1.369], [6.843, 8.155, 6.888], [8.775, 9.381, 0.413], [2.132, 1.872, 6.775], [1.512, 10.709, 4.769], [9.344, 4.126, 0.611], [9.457, 6.428, 8.683], [1.603, 5.201, 1.59], [1.271, 7.065, 9.426], [4.243, 2.191, 4.757], [6.575, 3.607, 6.076], [3.674, 2.938, 1.868], [9.335, 3.031, 5.412], [10.019, 0.9, 6.898], [8.09, 1.173, 1.019], [8.264, 3.18, 8.86], [0.454, 1.963, 1.835], [8.075, 3.211, 3.105], [3.317, 5.432, 4.439], [9.361, 5.655, 3.363], [3.485, 10.272, 2.319], [0.936, 6.67, 6.043], [9.63, 6.987, 0.732], [6.222, 9.062, 1.273], [0.725, 9.686, 0.147], [0.999, 4.239, 7.051], [1.498, 9.728, 7.93], [9.65, 8.567, 3.064], [4.492, 6.72, 10.011], [6.325, 3.901, 0.401], [3.584, 7.441, 7.243], [3.448, 4.368, 9.765], [9.245, 0.712, 3.737], [1.362, 7.421, 3.71], [4.242, 7.433, 2.22], [2.74, 1.614, 9.52], [8.751, 6.088, 5.828], [9.666, 8.897, 5.552], [3.861, 4.412, 7.023]], "Zn": [[0.29, 2.541, 6.275], [4.766, 8.253, 0.288], [7.57, 9.734, 7.819], [5.003, 8.631, 6.647], [9.293, 1.689, 8.405], [10.484, 9.707, 7.07], [2.687, 7.46, 5.348], [2.375, 9.877, 0.94], [2.039, 5.553, 10.419], [2.666, 6.406, 2.743], [2.446, 10.605, 6.469], [10.597, 10.058, 4.029], [0.262, 2.872, 0.183], [7.779, 4.589, 1.817], [6.507, 3.58, 8.021], [10.062, 2.509, 3.384], [6.166, 5.803, 10.381], [2.657, 8.276, 8.728], [4.501, 5.971, 8.167], [7.693, 8.889, 5.231], [0.451, 6.041, 7.777], [7.843, 6.579, 7.511], [10.41, 5.518, 1.704], [2.332, 1.713, 4.666], [5.753, 6.454, 2.9], [8.617, 1.158, 5.546], [1.26, 0.324, 9.35], [5.442, 0.773, 5.509], [1.873, 3.338, 2.339], [1.655, 4.87, 5.316], [9.929, 0.313, 0.832], [7.906, 2.733, 0.001], [4.447, 1.246, 2.339], [6.952, 10.538, 0.231], [9.524, 4.69, 9.458], [7.548, 1.29, 2.885]], "Zr": [[4.568, 0.442, 9.035], [5.03, 9.21, 3.143], [8.045, 4.479, 4.844], [8.174, 8.078, 1.822], [10.245, 7.153, 4.546], [4.573, 3.015, 0.04], [2.483, 3.308, 8.221], [4.72, 4.092, 5.218], [10.189, 8.176, 9.961]]}}, "structure_relaxed_by_dft": {"cubic_cell_side_angstrom": 10.676, "positions_angstrom": {"O": [[6.476, 5.43, 8.337], [4.918, 2.5, 8.604], [3.703, 9.497, 9.888], [5.218, 1.074, 0.258], [9.222, 9.066, 8.443], [4.433, 10.541, 6.988], [1.118, 3.328, 4.086], [0.866, 3.957, 9.499], [7.16, 10.675, 5.988], [4.132, 8.701, 4.77], [10.262, 1.226, 9.818], [6.814, 0.235, 8.956], [5.878, 0.47, 3.501], [6.81, 8.158, 3.58], [6.087, 5.067, 4.084], [6.967, 6.306, 1.356], [6.783, 8.066, 6.839], [8.756, 9.354, 0.383], [2.05, 1.803, 6.849], [1.49, 10.632, 4.787], [9.317, 4.096, 0.58], [9.458, 6.33, 8.652], [1.59, 5.2, 1.562], [1.315, 7.025, 9.368], [4.066, 2.142, 4.708], [6.475, 3.367, 5.958], [3.7, 3.001, 1.921], [9.314, 3.04, 5.499], [9.837, 0.874, 7.071], [8.12, 1.185, 1.073], [8.218, 3.07, 8.786], [0.493, 1.888, 1.816], [8.066, 3.208, 3.12], [3.259, 5.421, 4.394], [9.276, 5.631, 3.308], [3.497, 10.363, 2.256], [0.909, 6.611, 5.965], [9.574, 6.957, 0.715], [6.209, 9.058, 1.221], [0.789, 9.624, 0.11], [1.066, 4.218, 7.055], [1.505, 9.646, 7.872], [9.57, 8.55, 3.041], [4.56, 6.706, 9.853], [6.324, 3.884, 0.415], [3.563, 7.413, 7.135], [3.453, 4.336, 9.801], [9.244, 0.734, 3.763], [1.323, 7.454, 3.658], [4.211, 7.444, 2.167], [2.79, 1.518, 9.521], [8.705, 6.043, 5.781], [9.599, 8.834, 5.53], [3.869, 4.41, 6.965]], "Zn": [[0.073, 2.561, 6.751], [4.77, 8.167, 0.278], [7.498, 9.602, 7.749], [4.975, 8.604, 6.527], [8.726, 1.16, 8.633], [10.442, 9.664, 7.024], [2.655, 7.433, 5.272], [2.473, 9.986, 0.794], [2.007, 5.495, 10.349], [2.623, 6.435, 2.694], [2.512, 10.51, 6.437], [10.564, 9.991, 3.991], [0.214, 2.781, 0.158], [7.779, 4.604, 1.826], [6.497, 3.491, 7.923], [10.046, 2.509, 3.386], [6.193, 5.743, 10.279], [2.709, 8.237, 8.678], [4.562, 5.978, 8.031], [7.649, 8.876, 5.164], [0.495, 6.033, 7.73], [7.869, 6.54, 7.484], [10.355, 5.473, 1.66], [2.038, 1.783, 4.806], [5.717, 6.468, 2.919], [8.611, 1.17, 5.575], [1.191, 0.368, 9.204], [5.475, 0.87, 5.533], [1.856, 3.344, 2.268], [1.566, 4.826, 5.27], [9.957, 0.283, 0.882], [7.884, 2.72, 0.015], [4.264, 1.398, 2.769], [6.971, 10.546, 0.235], [9.499, 4.531, 9.304], [7.539, 1.278, 2.909]], "Zr": [[4.665, 0.496, 8.996], [4.992, 9.249, 3.074], [7.992, 4.411, 4.853], [8.121, 8.046, 1.776], [10.163, 7.116, 4.502], [4.577, 2.982, 0.111], [2.576, 3.267, 8.222], [4.634, 4.064, 5.143], [10.19, 8.13, 9.912]]}}, "run_times": ["r²SCAN response to a field in our DFT code, 4 runs (99 atoms): 27 to 33 s each on one H100."]}